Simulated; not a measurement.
{"formula": "LiCuNp2O2Se2", "space_group": "P-4m2", "property": "orbital make-up of the electronic states", "method": {"name": "r²SCAN, with Löwdin's projections of the states", "program": "our DFT code", "known_error": "In our tests on 61 crystals, our DFT code and VASP agreed within 0.05 eV on a centre and 1 point on a share nine times in ten, but another choice of orbitals often changes a share by 10 to 60% of itself, and typically moves a centre by 0.1 eV, or by 0.3 for an early metal's d and 0.7 for a metal's p."}, "notes": ["Our DFT code projects the states on free atoms' orbitals, made orthogonal by Löwdin's method, and our own script averages over energy, so counts and shares are approximate.", "A shell's centre is the mean energy of the middle 80% of its filled states, over all its element's atoms, and its marks are the means around their 10% and 90% points. Its count includes its share of the bonds, so a formally empty shell has one too.", "What a shell has below the lowest energy that is counted, as in the 2s bands of N, O and F, is left out, so its count can be short.", "Energies are from the valence-band top, and states are counted down to −12 eV. A shell may have gaps between its marks, so its centre is a mean and needn't be a level. Weight in a distant band can pull a mark far out, and the centre too.", "In reality the 5f states of Np are much changed by spin–orbit coupling and by correlation, which are left out, so their figures are only a rough guide.", "The shares of the highest filled and the lowest empty state are means over any states that are degenerate with them. Those within 0.3 eV can differ, since a flatter band nearby can outweigh that state.", "The rest of the states lies in shells that aren't named, such as most elements' outer s, or in no orbital, as between the atoms. Most metals' empty p shells aren't projected on, so their neighbours' counts and shares take in part of that weight.", "The d shell of Np is wide enough to take in part of the neighbours' states, so its weight in the filled states can be too high.", "These states are calculated without spin–orbit coupling, which would split Se 4p.", "The remaining notes are on the crystal's structure and ground state.", "A partly filled 5f shell has several states in r²SCAN, and a calculation can end in one that is up to 0.1 eV per atom above the lowest, with another gap and another ranking of the magnetic orders.", "The ground state's moments on neptunium are the spins alone, without the orbital moments that spin–orbit coupling brings. The real moments on neptunium, and their order, may be quite different, or they may vanish.", "r²SCAN puts the filled 5f levels of neptunium too high and the empty ones too low, so the real gap may be much wider than r²SCAN's.", "r²SCAN can choose the wrong magnetic order, or give one to a crystal that really has none."], "values": {"filled_shells": {"Cu 3d": {"electrons_per_atom": 9.8, "centre_eV": -3.0, "lower_mark_eV": -4.5, "upper_mark_eV": -1.9}, "Np 6d": {"electrons_per_atom": 1.4, "centre_eV": -4.98, "lower_mark_eV": -6.3, "upper_mark_eV": -1.4}, "Np 5f": {"electrons_per_atom": 4.2, "centre_eV": -0.53, "lower_mark_eV": -2.8, "upper_mark_eV": -0.1}, "O 2p": {"electrons_per_atom": 4.7, "centre_eV": -5.09, "lower_mark_eV": -6.1, "upper_mark_eV": -3.9}, "Se 4p": {"electrons_per_atom": 4.8, "centre_eV": -4.19, "lower_mark_eV": -6.0, "upper_mark_eV": -2.0}}, "shares_within_0.3_eV_of_the_valence_band_top_percent": {"Np 5f": 87, "Np 6d": 5, "O 2p": 3, "Se 4p": 2, "Cu 3d": 1, "the rest": 1}, "shares_within_0.3_eV_of_the_conduction_band_bottom_percent": {"Np 5f": 81, "Np 6d": 9, "Se 4p": 1, "O 2p": 1, "Cu 3d": 1, "the rest": 7}, "shares_of_the_highest_filled_state_percent": {"Np 5f": 87, "O 2p": 7, "Se 4p": 3, "Np 6d": 1, "Cu 3d": 1, "the rest": 1}, "shares_of_the_lowest_empty_state_percent": {"Np 5f": 74, "Np 6d": 16, "Cu 3d": 1, "the rest": 9}}, "structure": {"cell": {"a": 3.973, "c": 8.763}, "sites": [["Li", "1a", 0, 0, 0], ["Cu", "1b", 0.5, 0.5, 0], ["Np", "2g", 0, 0.5, 0.3574], ["O", "1c", 0.5, 0.5, 0.5], ["O", "1d", 0, 0, 0.5], ["Se", "2g", 0, 0.5, 0.8275]], "relaxed_in": "r²SCAN", "starting_structure": "a calculated one from the Open Quantum Materials Database"}, "ground_state": {"method": "r²SCAN", "program": "our DFT code", "energy_above_hull_meV_per_atom": 70, "magnetic_order": "antiferromagnetic"}, "run_times": {"this_property": ["Our DFT code, r²SCAN single point with density of states (16 atoms, 75 k-points, 700-point k-mesh for the density of states, spin-polarised): 3.5 min on 16 vCPUs (Intel Xeon)."]}}